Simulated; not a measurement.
{"formula": "MgTaRuRh", "space_group": "F-43m", "property": "orbital make-up of the electronic states", "method": {"name": "r²SCAN, with Löwdin's projections of the states", "program": "our DFT code", "known_error": "In our tests on 61 crystals, our DFT code and VASP agreed within 0.05 eV on a centre and 1 point on a share nine times in ten, but another choice of orbitals often changes a share by 10 to 60% of itself, and typically moves a centre by 0.1 eV, or by 0.3 for an early metal's d and 0.7 for a metal's p."}, "notes": ["Our DFT code projects the states on free atoms' orbitals, made orthogonal by Löwdin's method, and our own script averages over energy, so counts and shares are approximate.", "A shell's centre is the mean energy of the middle 80% of its filled states, over all its element's atoms, and its marks are the means around their 10% and 90% points. Its count includes its share of the bonds, so a formally empty shell has one too.", "Energies are from the Fermi level, and states are counted down to −12 eV, or −17 for Ta 5d. A shell may have gaps between its marks, so its centre is a mean and needn't be a level. Weight in a distant band can pull a mark far out, and the centre too.", "Densities of states are of both spins, and are converged to about 5%, except beside narrow peaks and in dips. Those at the Fermi level are averaged over about 0.1 eV, so beside a steep edge they take in its tail.", "The rest of the states lies in shells that aren't named, such as most elements' outer s, or in no orbital, as between the atoms. Most metals' empty p shells aren't projected on, so their neighbours' counts and shares take in part of that weight.", "These states are calculated without spin–orbit coupling, which would split Ta 5d."], "structure": {"cell": {"a": 6.222}, "sites": [["Mg", "4a", 0, 0, 0], ["Ta", "4b", 0.5, 0.5, 0.5], ["Ru", "4c", 0.25, 0.25, 0.25], ["Rh", "4d", 0.75, 0.75, 0.75]], "relaxed_in": "r²SCAN", "starting_structure": "a calculated one from the Alexandria database"}, "values": {"filled_shells": {"Ta 5d": {"electrons_per_atom": 3.8, "centre_eV": -3.4, "lower_mark_eV": -5.2, "upper_mark_eV": -1.2}, "Ru 4d": {"electrons_per_atom": 7.6, "centre_eV": -2.77, "lower_mark_eV": -4.8, "upper_mark_eV": -1.4}, "Rh 4d": {"electrons_per_atom": 8.4, "centre_eV": -3.52, "lower_mark_eV": -5.0, "upper_mark_eV": -1.7}}, "states_at_the_fermi_level_per_eV_per_atom": 0.078, "mean_states_per_eV_per_atom_in_ranges_from_the_fermi_level": {"−1.5 to 0 eV": 0.43, "−0.3 to 0 eV": 0.057, "0 to 0.3 eV": 0.17, "0 to 1.5 eV": 0.7}, "shares_at_the_fermi_level_percent": {"Ru 4d": 32, "Rh 4d": 30, "Ta 5d": 18, "the rest": 20}, "states_at_the_fermi_level_per_eV_per_atom_of_its_element": {"Ta 5d": 0.056, "Ru 4d": 0.099, "Rh 4d": 0.094}}, "ground_state": {"method": "r²SCAN", "program": "our DFT code", "energy_above_hull_meV_per_atom": 0, "magnetic_order": "none"}, "notes_on_the_results": {"notes": ["Within 1.5 eV of the Fermi level the density of states, per eV and atom and averaged over about 0.1 eV, is highest (1.24) at +1.20 eV. Within 1.5 eV of the Fermi level it is lowest (0.049) at −0.10 eV."]}, "run_times": {"this_property": ["Our DFT code, r²SCAN single point with density of states (4 atoms, 10×10×10 k-mesh, 18×18×18 k-mesh for the density of states): 16 s on 4 vCPUs (AMD EPYC)."]}}